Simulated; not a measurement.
{"formula": "AgSbF4", "space_group": "I4_1md", "property": "Bader charges", "method": {"name": "r²SCAN, with Bader's analysis of the density", "program": "our DFT code", "known_error": "In our tests on over 100 crystals, our DFT code's and VASP's mean charges of an element differed by 0.01 e in the median, and by about 0.3 e at most, in perchlorates, where our DFT code's match a calculation with all the electrons."}, "notes": ["A Bader charge is not an oxidation state: in a salt it's usually smaller, and in an alloy it also counts how the atoms share the space.", "Our own script averages the atoms' charges, and gives any maximum of the density on a bond between two like atoms of a non-metal or metalloid to those atoms.", "The values leave out spin–orbit coupling.", "The remaining notes are on the crystal's structure and ground state.", "r²SCAN puts Cu's and Ag's filled d levels too high, so such a compound's gap is typically 1 to 2 eV too narrow, and can close."], "values": {"mean_charges_e": {"Ag": 0.71, "Sb": 2.32, "F": -0.76}, "mean_basin_volumes_Å3": {"Ag": 23.2, "Sb": 14.9, "F": 16.1}}, "structure": {"cell": {"a": 8.465, "c": 6.183}, "sites": [["Ag", "4a", 0, 0, 0], ["Sb", "4a", 0, 0, 0.4408], ["F", "8b", 0, 0.2385, 0.4941], ["F", "8b", 0, 0.3442, 0.928]], "relaxed_in": "r²SCAN", "starting_structure": "a calculated one from the Alexandria database"}, "ground_state": {"method": "r²SCAN", "program": "our DFT code", "energy_above_hull_meV_per_atom": 102, "magnetic_order": "none"}, "notes_on_the_results": {"notes": ["The basins leave out 7% of the cell, where the density is under 0.001 electrons per bohr³."]}, "run_times": {"this_property": ["Our DFT code, r²SCAN single point with Bader charges (12 atoms, 192 k-points): 20 s on 4 vCPUs (AMD EPYC)."]}}